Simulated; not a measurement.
{"formula": "(C6H10N2)Cl2", "space_group": "P-1", "property": "refractive index and optical absorption", "method": {"name": "r²SCAN+rVV10 by independent particles, moved to HSE06's gap, without excitons, local fields, phonons or spin–orbit coupling", "program": "dft", "known_error": "In our tests on three crystals of molecules or rare-gas atoms the refractive index was 6 to 9% too high, partly because their relaxed cells are denser than the measured ones."}, "notes": ["Local fields, which are strong in a molecule or a molecular ion, would lower the index most along its bonds, and can halve the birefringence.", "The onsets rest on HSE06's gap, which is too narrow in such crystals, and leave out excitons, which lower a real edge and so take back much of that error, or reverse it. In our two tests, that gap lay 0.3 and 0.4 eV above the measured edge of absorption.", "Coordinates of k are in the reciprocal axes of the conventional cell.", "The remaining notes are on the crystal's structure and ground state.", "In a crystal of molecules, the gap in r²SCAN+rVV10 was typically 35 to 45% narrower than by G₀W₀ in our tests."], "structure": {"cell": {"a": 4.241, "b": 5.781, "c": 8.569, "alpha": 71.05, "beta": 75.87, "gamma": 78.87}, "sites": [["C", "2i", 0.0676, 0.4336, 0.1579], ["C", "2i", 0.0697, 0.7283, 0.8873], ["C", "2i", 0.1392, 0.6608, 0.0475], ["H", "2i", 0.0696, 0.6687, 0.5804], ["H", "2i", 0.1238, 0.905, 0.7985], ["H", "2i", 0.2503, 0.7825, 0.0857], ["H", "2i", 0.2606, 0.487, 0.3425], ["H", "2i", 0.2851, 0.1868, 0.3485], ["N", "2i", 0.1422, 0.3583, 0.3255], ["Cl", "2i", 0.4401, 0.8011, 0.3707]], "relaxed_in": "r²SCAN+rVV10", "starting_structure": "a measured one from the Crystallography Open Database"}, "values": {"refractive_index_at_long_wavelengths": 1.77, "electronic_permittivity": 3.13, "refractive_index_at_589_nm": 1.81, "refractive_index_at_589_nm_by_polarisation": {"at 37° from a": 1.62, "at 31° from c": 1.87, "at 47° from b": 1.91}, "birefringence_at_long_wavelengths": 0.257, "birefringence_at_589_nm": 0.284, "abbe_number": 30, "onset_of_direct_absorption_at_1_per_μm_eV": 5.25, "onset_above_band_gap_eV": 0.26, "onset_of_direct_absorption_at_10_per_μm_eV": 5.34, "direct_absorption_at_589_nm_per_μm": 0, "efficiency_of_an_ideal_solar_cell_0.5_μm_thick_by_direct_absorption_percent": 0.0}, "ground_state": {"method": "r²SCAN+rVV10", "program": "dft", "energy_above_hull_meV_per_atom": 147, "magnetic_order": "none"}, "notes_on_the_results": {"notes": ["Every transition is moved up by 0.85 eV, which makes the least direct gap 5.25 eV, as in HSE06. The band gap in HSE06 is 5.00 eV, and without phonons nothing is absorbed between the two.", "The transition across r²SCAN+rVV10's least direct gap, at the zone-boundary point k = (0.5, 0, 0.5), is weak: its Kane energy 2|p|²/m is 0.91 eV, as a mean over polarisations. The first transition at that point whose mean Kane energy is 1 eV or more lies 0.67 eV higher. But absorption is strong just above that gap, so the transition across the least direct gap doesn't describe the edge.", "Some polarisation reaches 1 per μm at 5.25 eV, and at 5.37 eV all of them do, a spread of 0.12 eV. The first polarisation lies at 36° from c and the last at 35° from a, 88° apart.", "Up to 12 eV, the mean ε₂, smoothed by 0.1 eV, has peaks of 4.5 at 5.9 eV and 3.0 at 10.1 eV."]}, "run_times": {"this_property": ["HSE06 single point with band energies (20 atoms, 30 k-points, bands at 6 k-points): 12 s on 16 vCPUs (AMD EPYC).", "r²SCAN+rVV10 single point with independent-particle optics (20 atoms, 105 k-points, 77 bands, k·p interpolation between the k-points): 20 s on 16 vCPUs (AMD EPYC).", "r²SCAN+rVV10 single point with independent-particle optics (20 atoms, 105 k-points, 1 k-point for the optics, 31 empty bands): 12 s on 16 vCPUs (AMD EPYC).", "Together these used 12 vCPU-minutes."]}}